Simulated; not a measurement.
{"formula": "Sr5InGa5", "space_group": "P-6m2", "property": "orbital make-up of the electronic states", "method": {"name": "r²SCAN, with Löwdin's projections of the states", "program": "our DFT code", "known_error": "In our tests on 61 crystals, our DFT code and VASP agreed within 0.05 eV on a centre and 1 point on a share nine times in ten, but another choice of orbitals often changes a share by 10 to 60% of itself, and typically moves a centre by 0.1 eV, or by 0.3 for an early metal's d and 0.7 for a metal's p."}, "notes": ["Our DFT code projects the states on free atoms' orbitals, made orthogonal by Löwdin's method, and our own script averages over energy, so counts and shares are approximate.", "A shell's centre is the mean energy of the middle 80% of its filled states, over all its element's atoms, and its marks are the means around their 10% and 90% points. Its count includes its share of the bonds, so a formally empty shell has one too.", "Energies are from the Fermi level, and states are counted down to −17 eV. A shell may have gaps between its marks, so its centre is a mean and needn't be a level. Weight in a distant band can pull a mark far out, and the centre too.", "Densities of states are of both spins, and are converged to about 5%, except beside narrow peaks and in dips. Those at the Fermi level are averaged over about 0.1 eV, so beside a steep edge they take in its tail.", "The rest of the states lies in shells that aren't named, such as most elements' outer s, or in no orbital, as between the atoms. Most metals' empty p shells aren't projected on, so their neighbours' counts and shares take in part of that weight.", "The empty d shell of Sr is projected on for the shares, and not for the counts.", "The d shell of Sr is wide enough to take in part of the neighbours' states, so its weight at the Fermi level can be too high.", "These states are calculated without spin–orbit coupling, which would split In 5p."], "values": {"filled_shells": {"In 5s": {"electrons_per_atom": 1.6, "centre_eV": -4.95, "lower_mark_eV": -5.3, "upper_mark_eV": -3.6}, "In 5p": {"electrons_per_atom": 3.4, "centre_eV": -0.73, "lower_mark_eV": -1.7, "upper_mark_eV": -0.1}, "Ga 4s": {"electrons_per_atom": 1.2, "centre_eV": -6.01, "lower_mark_eV": -9.3, "upper_mark_eV": -2.5}, "Ga 4p": {"electrons_per_atom": 2.5, "centre_eV": -2.52, "lower_mark_eV": -7.0, "upper_mark_eV": -0.5}}, "states_at_the_fermi_level_per_eV_per_atom": 0.59, "mean_states_per_eV_per_atom_in_ranges_from_the_fermi_level": {"−1.5 to 0 eV": 0.6, "−0.3 to 0 eV": 0.59, "0 to 0.3 eV": 0.49, "0 to 1.5 eV": 0.44}, "shares_at_the_fermi_level_percent": {"Sr 4d": 38, "Ga 4p": 29, "In 5p": 25, "Ga 4s": 3, "the rest": 5}, "states_at_the_fermi_level_per_eV_per_atom_of_its_element": {"Sr 4d": 0.5, "In 5s": 0.011, "In 5p": 1.6, "Ga 4s": 0.035, "Ga 4p": 0.38}}, "structure": {"cell": {"a": 5.81, "c": 10.538}, "sites": [["Sr", "1a", 0, 0, 0], ["Sr", "2h", "1/3", "2/3", 0.3314], ["Sr", "2i", "2/3", "1/3", 0.1981], ["In", "1c", "1/3", "2/3", 0], ["Ga", "2g", 0, 0, 0.3119], ["Ga", "3k", 0.8228, 0.1772, 0.5]], "relaxed_in": "r²SCAN", "starting_structure": "a calculated one from the Alexandria database"}, "ground_state": {"method": "r²SCAN", "program": "our DFT code", "energy_above_hull_meV_per_atom": 49, "magnetic_order": "none"}, "notes_on_the_results": {"notes": ["Within 1.5 eV of the Fermi level the density of states, per eV and atom and averaged over about 0.1 eV, is highest (0.92) at −1.40 eV. It stays above half of that from −1.68 to −1.12 eV, which reaches beyond those 1.5 eV. Within 1.5 eV of the Fermi level it is lowest (0.10) at +0.55 eV."]}, "run_times": {"this_property": ["Our DFT code, r²SCAN single point with density of states, 2 runs (11 atoms, 196 k-points, 1,183-point k-mesh for the density of states): 33 to 35 s each on 16 vCPUs (AMD EPYC).", "Of these, the runs added for the analysis of the shells (methods run: r²SCAN) used 8.8 vCPU-minutes.", "Of these, the runs added for the analysis of the Fermi level (methods run: r²SCAN) used 9.3 vCPU-minutes.", "A calculation may also rest on runs that weren't added for it."]}}